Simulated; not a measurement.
{"formula": "NaV2O5", "space_group": "Pmn2_1", "property": "altermagnetism and spin splitting", "method": {"name": "r²SCAN+U (U = 1 eV on V)", "program": "dft", "known_error": "Its classing of a given order agreed with a second analysis for all 137 antiferromagnets in our tests, so it is as sure as the calculated order and structure."}, "notes": ["These values belong to the calculated collinear order, which may well not be the real one, and another order would have others.", "The remaining notes are on the crystal's structure and ground state.", "r²SCAN+U can choose the wrong magnetic order, or give one to a crystal that really has none.", "A U can give moments to a compound with one d electron that really has none, as it does the metal SrVO₃, and VO₂, whose ions really pair."], "values": {"is_altermagnet": false, "largest_spin_moment_within_a_sphere_μB": 0.55, "best_other_order_less_best_altermagnet_meV_per_magnetic_atom": -23}, "structure": {"cell": {"a": 3.592, "b": 4.828, "c": 11.264}, "sites": [["Na", "2a", 0, 0.1389, 0], ["V", "2a", 0, 0.388, 0.3529], ["V", "2a", 0, 0.3943, 0.6556], ["O", "2a", 0, 0.0567, 0.372], ["O", "2a", 0, 0.0639, 0.6392], ["O", "2a", 0, 0.4834, 0.8268], ["O", "2a", 0, 0.4901, 0.1825], ["O", "2a", 0, 0.5211, 0.5087]], "relaxed_in": "r²SCAN+U (U = 1 eV on V)", "starting_structure": "a calculated one from the Materials Project"}, "ground_state": {"method": "r²SCAN+U", "program": "dft", "energy_above_hull_meV_per_atom": 0, "magnetic_order": "antiferromagnetic"}, "notes_on_the_results": {"notes": ["In the calculated order, spins are opposed in all of the V1–V1 pairs at 3.59 Å and in all at 4.83 Å. An element's sites are numbered as they come in the structure. The real crystal's pattern can be another.", "It isn't an altermagnet, since a translation takes one spin's atoms to the other's, which makes the two spins' bands the same at every k-point. Of the orders that were searched, the best altermagnet lies 23 meV per magnetic atom higher. That compares the best order of each sort on the structure and k-points of the search's rougher runs, and so leaves out what each gains by relaxing."]}}